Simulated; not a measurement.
{"formula": "Ir2Si", "space_group": "Pnma", "property": "relaxed structure and formation energy", "method": {"name": "r²SCAN", "program": "our DFT code", "known_error": "On alloys and other crystals with few anions or none in our tests, it missed measured formation enthalpies by 0.05 eV per atom and volumes by 1.5% on average."}, "notes": ["A learned potential took the relaxation's first steps, and DFT finished it. No distortion of lower symmetry was looked for, except any that an order of spins or orbitals brings, so the crystal may be unstable against one.", "The values with spin–orbit coupling rest on a further run, with no atom moved. All the others leave it out. In our tests on six compounds, our DFT code and VASP differed by 0.01 eV per atom on average in the coupling's effect on the formation energy.", "The hull is built from a list of measured and predicted phases of these elements, in the same method. Most of those were relaxed by a learned potential and then loosely by DFT, which in a few left the potential's cell as it was.", "In our tests the cohesive energies of 22 transition metals missed by 0.4 eV per atom on average, and a compound carries its elements' errors in proportion.", "The states at the Fermi level are averaged over about 0.1 eV.", "A label such as Ir1 counts that element's sites, in the structure's order.", "The formation energy is relative to fcc Ir and diamond Si.", "A real form can lie above another if it is made at high pressure or temperature. DFT can also misrank two forms, as r²SCAN puts rutile above anatase, and hcp Co above bcc."], "caution": "Some of these results are doubtful; see the notes after them.", "values": {"formation_energy_eV_per_atom": -0.492, "energy_above_hull_meV_per_atom": 75, "cohesive_energy_eV_per_atom": 6.8, "band_gap_eV": 0.0, "states_at_fermi_level_per_eV_per_atom": 0.45, "unenhanced_sommerfeld_coefficient_mJ_per_K2_per_mol_of_atoms": 1.05, "density_g_per_cm3": 16.98, "volume_Å3_per_atom": 13.45, "magnetic_order": "none", "formation_energy_with_spin_orbit_eV_per_atom": -0.463, "band_gap_with_spin_orbit_eV": 0.0, "states_at_fermi_level_with_spin_orbit_per_eV_per_atom": 0.46, "dimensions_of_bonding": 3, "is_polar": false, "nearest_neighbours_Å": {"Ir–Si": 2.41}, "neighbours": {"Ir1": "5 Si (2 at 2.45, 1 at 2.50 and 2 at 2.89 Å) and 8 Ir at 2.75 to 2.96 Å", "Ir2": "5 Si (1 at 2.41, 3 at 2.50 and 1 at 2.89 Å) and 8 Ir at 2.77 to 2.96 Å", "Si": "10 Ir (7 at 2.41 to 2.50 and 3 at 2.89 Å)"}, "shortest_distances_of_other_pairs_Å": {"Si–Si": 3.34}, "lowest_mixture_of_other_formulas": [{"formula": "Ir3Si2", "space_group": "P-3m1", "share_of_atoms": 0.833, "formation_energy_eV_per_atom": -0.68, "structure_is_by_analogy": true}, {"formula": "Ir", "share_of_atoms": 0.167}], "energy_above_that_mixture_meV_per_atom": 75}, "measured": ["The measured hardness is 11.8 GPa, a Vickers hardness, under 0.1 N, by microindentation, on an Ir/SiC diffusion couple (Golosov, thesis, 2025).", "Measured: density 17.066 g/cm³ (X-ray)."], "structure": {"cell": {"a": 5.281, "b": 3.985, "c": 7.669}, "sites": [["Ir", "4c", 0.0232, 0.25, 0.2], ["Ir", "4c", 0.1603, 0.25, 0.574], ["Si", "4c", 0.2064, 0.25, 0.8989]], "relaxed_in": "r²SCAN", "before_relaxation": {"source": "a calculated one from the Materials Project", "space_group": "Pnma", "cell": {"a": 5.288, "b": 3.992, "c": 7.683}, "sites": [["Ir", "4c", 0.0234, 0.25, 0.2002], ["Ir", "4c", 0.1602, 0.25, 0.5742], ["Si", "4c", 0.2059, 0.25, 0.8991]]}}, "notes_on_the_results": {"notes": ["Another structure of this formula, one from Alexandria in space group Fm-3m, lies 43 meV per atom below the crystal. That structure has a formation energy of −0.535 eV per atom and 14.7 Å³ per atom, and is listed with 3 atoms in its primitive cell. On its own mesh of k-points, that structure's gap is zero in r²SCAN.", "The relaxed crystal is itself among the listed phases, one from the Materials Project, and the Materials Project or the COD lists a sample in its space group.", "No lower state came from starting with parallel spins."]}, "run_times": {"relaxation_and_ground_state": ["Our DFT code, r²SCAN single point, 5 runs (12 atoms): from 13 s (210 k-points, light settings) to 78 s (210 k-points, spin-polarised, light settings) on 4 vCPUs, summing to 3.3 min.", "Our DFT code, r²SCAN relaxation (12 atoms, 240 k-points, 8 steps): 59 s on 16 vCPUs (AMD EPYC).", "Our DFT code, r²SCAN single point with band energies (12 atoms, 280 k-points, bands at 250 k-points): 22 s on 16 vCPUs (AMD EPYC).", "Our DFT code, r²SCAN single point with density of states (12 atoms, 120 k-points, 960-point k-mesh for the density of states): 14 s on 16 vCPUs (AMD EPYC).", "Our DFT code, r²SCAN+SOC single point with density of states (12 atoms, 120 k-points, 960-point k-mesh for the density of states): 3.5 min on 16 vCPUs (AMD EPYC).", "Together these used 95 vCPU-minutes."]}}